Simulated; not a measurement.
{"formula": "BaSr4Ti5O15", "space_group": "P4/mmm", "property": "lattice thermal conductivity", "of": {"temperature_K": 300}, "method": {"name": "harmonic phonons by finite displacements in r²SCAN", "program": "Our DFT code for the forces and phonopy 4.13 for the interpolation, with our own scripts for the force constants and sums", "known_error": "In our tests of r²SCAN, 11 of 136 crystals with a measured structure had an imaginary mode, and in 7 crystals whose lowest mode was at 20i to 73i cm⁻¹, VASP's lay within 9 cm⁻¹ of it."}, "notes": ["The remaining notes are on the crystal's structure and ground state.", "The gap in r²SCAN is typically 20 to 30% too narrow, by our tests."], "caution": "Some of these results are doubtful; see the notes after them.", "values": {"conductivity_W_per_m_K": null}, "structure": {"cell": {"a": 3.925, "c": 19.623}, "sites": [["Ba", "1a", 0, 0, 0], ["Sr", "2g", 0, 0, 0.2023], ["Sr", "2g", 0, 0, 0.4007], ["Ti", "1d", 0.5, 0.5, 0.5], ["Ti", "2h", 0.5, 0.5, 0.1033], ["Ti", "2h", 0.5, 0.5, 0.3015], ["O", "1c", 0.5, 0.5, 0], ["O", "2e", 0, 0.5, 0.5], ["O", "2h", 0.5, 0.5, 0.2022], ["O", "2h", 0.5, 0.5, 0.4007], ["O", "4i", 0, 0.5, 0.1046], ["O", "4i", 0, 0.5, 0.3015]], "relaxed_in": "r²SCAN", "starting_structure": "a calculated one from the Materials Project"}, "ground_state": {"method": "r²SCAN", "program": "our DFT code", "energy_above_hull_meV_per_atom": 3, "magnetic_order": "none"}, "notes_on_the_results": {"notes": ["No conductivity was calculated, since the Boltzmann equation needs every phonon to be real.", "There are imaginary modes at 5 of the 6 wavevectors that were calculated. The lowest calculated mode is 125i cm⁻¹ at Γ. It has 61% of its kinetic energy on O and 36% on Ti, and moves the atoms mostly along c. O moves furthest. So the crystal would distort at 0 K, unless zero-point motion prevents it. Heat can make such a structure stable, which harmonic phonons can't show."]}, "run_times": {"this_property": ["Our DFT code, r²SCAN single point (25 atoms, 128 k-points): 41 s on 4 vCPUs (AMD EPYC).", "Our DFT code, r²SCAN single point, 76 runs: from 18 s (25 atoms, 128 k-points) to 92 s (50 atoms, 64 k-points) on 16 vCPUs (AMD EPYC), summing to 65 min.", "Our DFT code, r²SCAN DFPT permittivity and Born charges with their ground state (25 atoms, 50 k-points, further k-points of its own for the field's response): 33 s on 16 vCPUs (AMD EPYC).", "phonopy, phonon spectrum and thermal properties from given force constants (25 atoms): 5 s on 4 vCPUs (AMD EPYC).", "phonopy, phonon density of states from given force constants (25 atoms): 2 s on 4 vCPUs (AMD EPYC).", "Together these used 18 vCPU-hours."]}}